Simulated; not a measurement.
{"formula": "Na4MgGe2S6", "space_group": "C2", "property": "refractive index and optical absorption", "method": {"name": "r²SCAN by independent particles, moved to HSE06's gap, without excitons, local fields, phonons or spin–orbit coupling", "program": "dft", "known_error": "In our tests on 54 crystals with direct gaps over 1.2 eV, it missed the refractive index measured below the gap by 3% on average, while Abbe numbers were about a quarter too high, and absorption near the edge was often only half the measured."}, "notes": ["The onsets share the error of HSE06's gap. In our tests on 150 semiconductors to which it gave 1 to 4 eV, HSE06 missed the measured gap by 0.3 eV on average, and was up to about 1 eV too narrow in ionic ones.", "Coordinates of k are in the reciprocal axes of the conventional cell.", "The remaining notes are on the crystal's structure and ground state.", "The gap in r²SCAN is typically 20 to 30% too narrow, by our tests."], "structure": {"cell": {"a": 7.443, "b": 11.422, "c": 6.795, "beta": 106.76}, "sites": [["Na", "2a", 0, 0, 0], ["Na", "2a", 0, 0.3159, 0], ["Na", "2a", 0, 0.675, 0], ["Na", "2b", 0, 0.8491, 0.5], ["Mg", "2b", 0, 0.4843, 0.5], ["Ge", "4c", 0.1674, 0.162, 0.5556], ["S", "4c", 0.2224, 0.5059, 0.2551], ["S", "4c", 0.2276, 0.6522, 0.7173], ["S", "4c", 0.2345, 0.3296, 0.7324]], "relaxed_in": "r²SCAN", "starting_structure": "a guess, made by putting other elements into another crystal's structure, and relaxing or resizing it with learned potentials"}, "values": {"refractive_index_at_long_wavelengths": 2.13, "electronic_permittivity": 4.55, "refractive_index_at_589_nm": 2.22, "refractive_index_at_589_nm_by_polarisation": {"at 35° from a": 2.18, "at 18° from c": 2.22, "along b": 2.26}, "birefringence_at_long_wavelengths": 0.089, "birefringence_at_589_nm": 0.089, "abbe_number": 18, "onset_of_direct_absorption_at_1_per_μm_eV": 3.65, "onset_above_band_gap_eV": 0.01, "onset_of_direct_absorption_at_10_per_μm_eV": 4.04, "direct_absorption_at_589_nm_per_μm": 0, "efficiency_of_an_ideal_solar_cell_0.5_μm_thick_by_direct_absorption_percent": 0.7}, "ground_state": {"method": "r²SCAN", "program": "dft", "energy_above_hull_meV_per_atom": 0, "magnetic_order": "none"}, "notes_on_the_results": {"notes": ["Every transition is moved up by 0.61 eV, which makes the least direct gap 3.64 eV, as in HSE06. That is also its band gap, to within 0.02 eV.", "The transition across r²SCAN's least direct gap, at a point near k = (0.25, 0, 0.32), is allowed: its Kane energy 2|p|²/m is 1.15 eV, as a mean over polarisations.", "Some polarisation reaches 1 per μm at 3.64 eV, and at 4.08 eV all of them do, a spread of 0.44 eV. The first polarisation lies nearly perpendicular to the bc plane and the last at 7° from c, 89° apart.", "Up to 11 eV, the mean ε₂, smoothed by 0.1 eV, has a peak of 7.7 at 7.1 eV."]}, "run_times": {"this_property": ["HSE06 single point with band energies (13 atoms, 3×3×3 k-mesh, bands at 7 k-points): 36 s on 16 vCPUs (Intel Xeon).", "r²SCAN single point with independent-particle optics (13 atoms, 4×4×4 k-mesh, 108 bands, k·p interpolation between the k-points): 74 s on 4 vCPUs (Intel Xeon).", "r²SCAN single point with independent-particle optics (13 atoms, 4×4×4 k-mesh, 1 k-point for the optics, 25 empty bands): 63 s on 4 vCPUs (Intel Xeon).", "Together these used 19 vCPU-minutes."]}}